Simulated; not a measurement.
{"formula": "FrSc5Te8", "space_group": "C2/m", "property": "electric field gradients and quadrupole couplings", "method": {"name": "r²SCAN+rVV10", "program": "dft", "known_error": "In our tests on 74 crystals, 83 quadrupole couplings of various elements lay typically 10% from the measured ones, and within 25% four times in five, though small ones can be far off."}, "notes": ["The gradients are for atoms at rest. Vzz is the tensor's principal value of largest size. A coupling is the size of eQVzz/h, for the isotope's tabulated quadrupole moment Q (Stone, IAEA, INDC(NDS)-0833, 2021). A site's number counts its element's sites in the structure's order.", "Spin–orbit coupling is left out, which can move the gradients at and beside Te. In our tests it moved some heavy elements' by next to nothing, and Bi's in Bi₂Se₃ by over half.", "We haven't compared a gradient at Fr with measurement, so the known error doesn't cover it.", "The remaining notes are on the crystal's structure and ground state.", "Nearly all the compounds of Fr from which the hull is built are copies of like elements' compounds, so a missing competing phase is likelier than usual.", "Without spin–orbit coupling, a narrow gap in r²SCAN+rVV10 of a compound of Sb, Te, Hg or Tl can be too wide as well as too narrow.", "With spin–orbit coupling a gap in r²SCAN+rVV10 is usually too narrow, so it needn't be nearer the real one than the gap without."], "caution": "Some of these results are doubtful; see the notes after them.", "structure": {"cell": {"a": 21.395, "b": 4.156, "c": 10.334, "beta": 103.9}, "sites": [["Fr", "2a", 0, 0, 0], ["Sc", "2d", 0, 0.5, 0.5], ["Sc", "4i", 0.1572, 0, 0.4813], ["Sc", "4i", 0.205, 0, 0.8446], ["Te", "4i", 0.0746, 0, 0.6663], ["Te", "4i", 0.2614, 0, 0.3394], ["Te", "4i", 0.3348, 0, 0.0015], ["Te", "4i", 0.4129, 0, 0.6786]], "relaxed_in": "r²SCAN+rVV10", "starting_structure": "a guess, made by putting other elements into another crystal's structure, with its cell estimated from like compounds, by learned potentials and a fit to DFT's volumes"}, "values": {"sites": {"Fr": {"Vzz_1e21_V_per_m2": 17.6, "asymmetry": 0.36}, "Sc1": {"Vzz_1e21_V_per_m2": -1.17, "asymmetry": 0.79, "Vzz_axis": "at 71° to its shortest bond (to Te)", "isotope": "45Sc", "quadrupole_coupling_size_MHz": 6.23, "highest_NQR_line_MHz": 1.25}, "Sc2": {"Vzz_1e21_V_per_m2": -0.63, "asymmetry": 0.71, "Vzz_axis": "at 60° to its shortest bond (to Te)", "isotope": "45Sc", "quadrupole_coupling_size_MHz": 3.38, "highest_NQR_line_MHz": 0.685}, "Sc3": {"Vzz_1e21_V_per_m2": -0.66, "asymmetry": 0.35, "Vzz_axis": "at 16° to its shortest bond (to Te)", "isotope": "45Sc", "quadrupole_coupling_size_MHz": 3.5, "highest_NQR_line_MHz": 0.74}, "Te1": {"Vzz_1e21_V_per_m2": 6.39, "asymmetry": 0.29}, "Te2": {"Vzz_1e21_V_per_m2": -7.62, "asymmetry": 0.94}, "Te3": {"Vzz_1e21_V_per_m2": 1.46, "asymmetry": 0.51}, "Te4": {"Vzz_1e21_V_per_m2": 2.67, "asymmetry": 0.22}}}, "ground_state": {"method": "r²SCAN+rVV10", "program": "dft", "energy_above_hull_meV_per_atom": 0, "magnetic_order": "none"}, "notes_on_the_results": {"notes": ["Where the asymmetry is near 1, Vzz's sign and axis say little."]}, "run_times": {"this_property": ["r²SCAN+rVV10 single point with electric field gradients (14 atoms, 108 k-points): 27 s on 16 vCPUs (Intel Xeon)."]}}